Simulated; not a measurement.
{"formula": "C5H4CuN3O", "space_group": "Pnma", "property": "lattice thermal conductivity", "of": {"temperature_K": 300}, "method": {"name": "the phonons' Boltzmann equation with three-phonon, four-phonon and isotope scattering, and wave-like tunnelling between branches, on forces from r²SCAN+rVV10", "program": "The DFT code, phono3py 4.13 and FourPhonon 1.3, with our own scripts for the force constants", "known_error": "In our tests near 300 K, some in PBEsol, crystals that were too anharmonic for this method or had imaginary modes came out at 0.3 to 4 times the measured value."}, "notes": ["An element's sites are numbered in the order in which the structure lists them.", "Wavevectors q are in the reciprocal axes of the conventional cell.", "The remaining notes are on the crystal's structure and ground state.", "r²SCAN+rVV10 puts Cu's and Ag's filled d levels too high, so such a compound's gap is typically 0.6 to 1.1 eV too narrow, and can close."], "caution": "Some of these results are doubtful; see the notes after them.", "structure": {"cell": {"a": 5.72, "b": 11.679, "c": 8.733}, "sites": [["Cu", "4c", 0.1832, 0.25, 0.147], ["C", "4c", 0.1208, 0.25, 0.4921], ["C", "8d", 0.0436, 0.5271, 0.8546], ["C", "8d", 0.1197, 0.0753, 0.9155], ["O", "4c", 0.1979, 0.25, 0.6192], ["N", "4c", 0.0411, 0.25, 0.3647], ["N", "8d", 0.077, 0.1039, 0.0623], ["H", "8d", 0.0771, 0.5498, 0.7364], ["H", "8d", 0.213, 0.1366, 0.8451]], "relaxed_in": "r²SCAN+rVV10", "starting_structure": "a measured one from the Crystallography Open Database"}, "values": {"conductivity_W_per_m_K": null}, "ground_state": {"method": "r²SCAN+rVV10", "program": "dft", "energy_above_hull_meV_per_atom": 247, "magnetic_order": "none"}, "notes_on_the_results": {"notes": ["The conductivity isn't settled, since the calculation gives its phonons a mean width of 36.2% of their frequencies, counting none as over 100%, which is too wide for the method, whose limit is 8%. That width may be the method's error, since the crystal has stiff bonds, with phonons up to 3190 cm⁻¹, and where such bonds swing, as in a molecular ion, this method can overstate four-phonon scattering. Without four-phonon scattering, whose calculated rates are unsure once they are so high, the mean width would be 3.7%. The fitted force constants give no imaginary phonon.", "The solution itself came to 1.24 W/(m K), as a mean over directions. That and the figures below may be far off, and count as no values. In our tests, crystals that were too anharmonic mostly came out at 0.4 to 0.9 times their measured conductivities, but CuI at 4 times. The force constants were fitted to the forces in 36 randomly displaced supercells, with Born charges found by perturbation theory with r²SCAN.", "By direction, the solution came to 0.55 W/(m K) along a, 1.30 along b and 1.87 along c. These values by direction aren't settled, since the mesh of phonons is too coarse for them.", "The heat capacity is 1.80 MJ/(m³ K). In displacements as large as classical thermal motion's, the cubic forces are 14% of the harmonic ones. The strongest bonds set that figure, which says little of a loosely held atom. Over all the modes, most of which carry little heat, the phonons' widths are on average 36.2% of their frequencies, and would be 3.7% without four-phonon scattering. Four-phonon collisions make 50% of the scattering of those that carry the heat.", "Half of the heat is carried by phonons below 167 cm⁻¹, and nine tenths below 470, in a spectrum that reaches 3190 and whose widest gap runs from 2220 to 3176. Half is carried by free paths of over 1.6 nm, in modes that hold 2.6% of the heat capacity. Half is carried by phonons that are faster than 1.8 km/s, and half by those that live longer than 0.74 ps. These medians follow whichever modes still carry the heat, so more scattering can raise them.", "By frequency, in steps of 50 cm⁻¹ from zero, the shares of the heat are 33, 4, 6, 13, 9, 17, 0, 1, 0 and 15%, with 2% above 500. By branch, counted from the lowest at each wavevector, the first 6 carry 17, 9, 4, 1, 1 and 2%, and the other 162 together 66%.", "These are the 8 modes with the largest shares of the heat on this mesh of 105 wavevectors, each with its number of equivalent wavevectors, its frequency, speed and lifetime, and their joint share: branch 2 at q = (0, 0, 1/5), ×2, 16 cm⁻¹, 1.8 km/s, 14 ps, 4.3%; branch 1 at q = (1/7, 1/3, 0), ×4, 25 cm⁻¹, 2.3 km/s, 2.4 ps, 2.8%; branch 3 at q = (0, 0, 1/5), ×2, 28 cm⁻¹, 3.3 km/s, 2.2 ps, 2.4%; branch 1 at q = (1/7, 1/3, 2/5), ×8, 31 cm⁻¹, 1.8 km/s, 2.4 ps, 2.3%; branch 1 at q = (1/7, 0, 0), ×2, 11 cm⁻¹, 1.4 km/s, 10 ps, 2.2%; branch 1 at q = (0, 1/3, 1/5), ×4, 15 cm⁻¹, 1.2 km/s, 6.1 ps, 2.0%; branch 62 at q = (1/7, 1/3, 1/5), ×8, 454 cm⁻¹, 1.8 km/s, 2.9 ps, 1.8%; branch 1 at q = (0, 0, 1/5), ×2, 9 cm⁻¹, 1.5 km/s, 8.0 ps, 1.7%. The modes nearest Γ also stand for the longer waves that the mesh misses, so their shares, and those of the lowest frequencies, depend on the mesh. The four-phonon rates are sampled at random, so the lifetime and share of a mode that is scattered mostly that way can be far off.", "It would be 56% higher without four-phonon scattering, 1% higher with one isotope of each element, and the same by relaxation times, which treat every collision as resisting the flow. Tunnelling between modes gives 83% of it, or 1.0 W/(m K), which is left out of the shares of the heat above. In grains of 100 nm, whose walls scatter every phonon, it is 1.23 W/(m K), or 99% as much. That includes 1.0 W/(m K) of tunnelling, which was calculated again with the walls' scattering added to the modes' widths. Of the heat in those grains, tunnelling aside, half is carried below 168 cm⁻¹ and nine tenths below 470, and the lowest three branches carry 29%. Tunnelling isn't calculated again for the mean values without four-phonon scattering and with one isotope of each element, but is held at 1.0 W/(m K).", "By the fitted force constants, the lowest optical mode at Γ is 44 cm⁻¹, with 44% of its kinetic energy on C (27% on C3 and 11% on C2), 42% on O and 10% on H; and the lowest mode of the waves that double the cell, at q = (0, 1/2, 0), is 20 cm⁻¹, moving the atoms mostly along a, with 41% of its kinetic energy on Cu, 27% on C (11% on C2) and 22% on N (14% on N2). Under 40 cm⁻¹ the fit can be off by tens of cm⁻¹, and can hide a weak instability. A mode can be low because its atoms are heavy, so these shares needn't show which atom is held most loosely.", "At 300 K its phonons are strongly damped. Heat then also shifts their frequencies, which is left out, and can change the value by a third or more. The widths and the four-phonon share may be too high, and the conductivity too low, since the crystal has stiff bonds, with phonons up to 3190 cm⁻¹, and where such bonds swing, as in a molecular ion, this method can overstate four-phonon scattering. Hydrogen's zero-point motion is large, and its effect on the force constants is left out. In our test, r²SCAN gave LiH 1.5 times its measured conductivity, and NaH 3 times a pressed pellet's.", "In its harmonic spectrum, by frozen waves, a mode at Γ or on the zone's boundary is too soft, beside the calculation's noise, to be sure of its frequency or that it's real.", "The remaining notes are on the crystal's structure and ground state.", "Its volume ends 6% smaller than in the measured structure from which it began."]}, "run_times": {"this_property": ["Drawing of randomly displaced supercells: 4 s on 4 vCPUs (AMD EPYC).", "r²SCAN+rVV10 single point, 40 runs: from 19 s (168 atoms, 6 k-points) to 63 s (280 atoms, 6 k-points) on 16 vCPUs, summing to 21 min.", "r²SCAN DFPT permittivity and Born charges with their ground state (56 atoms, 54 k-points, further k-points of its own for the field's response): 40 s on 16 vCPUs (AMD EPYC).", "phono3py and FourPhonon, phonon Boltzmann transport with three-phonon scattering and randomly sampled four-phonon processes, after a fit of force constants to given forces (56 atoms, 105 three-phonon q-points): 12 min on 16 vCPUs (Intel Xeon).", "Together these used 9.1 vCPU-hours."]}}